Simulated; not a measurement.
{"formula": "CdAl2Te4", "space_group": "I-4", "property": "piezoelectric response", "method": {"name": "r²SCAN+rVV10, from the Berry phases and stresses of strained cells, the Born charges and the vibrations at Γ, at 0 K, with the response to a field in r²SCAN", "program": "dft", "known_error": "In our tests of r²SCAN on three crystals like wurtzite, d₃₃ was 2 to 20% from the measured one, and a soft crystal's coefficients, or those whose electrons' and atoms' parts largely cancel, can be much further off."}, "notes": ["The coefficients are the independent ones of one domain, in Voigt's notation, with x along a and y in the plane of a and b. e is for a held strain, and d for a free crystal. Both change sign in the inverted crystal.", "The values leave out spin–orbit coupling.", "The remaining notes are on the crystal's structure and ground state.", "The gap in r²SCAN+rVV10 is typically 20 to 30% too narrow, by our tests.", "With spin–orbit coupling a gap in r²SCAN+rVV10 is usually too narrow, so it needn't be nearer the real one than the gap without."], "caution": "Some of these results are doubtful; see the notes after them.", "values": {"largest_longitudinal_e_C_per_m2": 0.15, "largest_longitudinal_d_pC_per_N": 2.9, "largest_shear_d_pC_per_N": 5.3, "size_of_hydrostatic_d_pC_per_N": 0.0, "largest_longitudinal_g_mV_m_per_N": 33.9, "largest_thickness_coupling_k2_percent": 0.4, "largest_shear_thickness_coupling_k2_percent": 0.7, "largest_clamped_film_e31f_C_per_m2": 0.13, "largest_harvesting_figure_GPa": 0.2, "e_C_per_m2": {"e14": 0.13, "e15": -0.02, "e31": -0.01, "e36": 0.12}, "d_pC_per_N": {"d14": 4.9, "d15": -0.6, "d31": -0.3, "d36": 5.3}, "elastic_constants_GPa": {"C11": 48.4, "C12": 21.2, "C13": 28.0, "C33": 48.2, "C44": 26.7, "C66": 22.5, "C16": 0.5}}, "structure": {"cell": {"a": 6.193, "c": 11.782}, "sites": [["Cd", "2a", 0, 0, 0], ["Al", "2b", 0, 0, 0.5], ["Al", "2c", 0, 0.5, 0.25], ["Te", "8g", 0.2261, 0.2455, 0.6378]], "relaxed_in": "r²SCAN+rVV10", "starting_structure": "a calculated one from the Materials Project"}, "ground_state": {"method": "r²SCAN+rVV10", "program": "dft", "energy_above_hull_meV_per_atom": 0, "magnetic_order": "none"}, "notes_on_the_results": {"notes": ["The longitudinal e is largest in size along (x, y, z) = (0.55, 0.61, 0.58), at +0.15 C/m². Of that, −0.53 comes from the electrons with the atoms held, and +0.68 from the atoms' shifts.", "A plate's most nearly longitudinal thickness vibration has a coupling k² of up to 0.4%, with the plate's normal along (x, y, z) = (0.55, 0.63, 0.55). Along it, the static permittivity with the cell held is 9.6, and the stiffness against stretching is 66 GPa. A shear thickness vibration's k² is up to 0.7%, with the normal along (x, y, z) = (0.66, 0.75, 0.00). Its motion is along (x, y, z) = (0.00, 0.00, 1.00), with an e of 0.13 C/m² in size and a stiffness at zero field of 26.7 GPa. The static permittivity along that normal is 9.6.", "In a film that its substrate holds in the plane, the transverse coefficient e₃₁,f, which is the charge on its faces for a stretch in the plane, is up to 0.13 C/m² in size, with the film's normal along (x, y, z) = (−0.06, 1.00, 0.00). With that normal, e₃₁,f is −0.13 C/m² for a stretch along (x, y, z) = (−0.71, −0.04, 0.71), against +0.13 for one across that. Of the −0.13, +0.45 comes from the electrons with the atoms held, and −0.58 from the atoms' shifts. The harvesting figure e₃₁,f²/ε is up to 0.20 GPa, with the normal along (x, y, z) = (−0.06, 1.00, 0.00), where the film's relative permittivity is 9.6.", "In size, the largest longitudinal d is 2.9 pC/N, along (x, y, z) = (0.54, 0.61, 0.58). The largest voltage coefficient g of a plate with electrodes on its faces, which is d over the free crystal's permittivity, both along its normal, is 33.9 mV m/N, along (x, y, z) = (0.54, 0.61, 0.58). The largest shear coefficient of any cut is 5.3 pC/N in size, with the field along c, and the shear in the plane normal to the field. The crystal isn't polar, so an equal pressure on all sides gives no polarisation.", "The electrons' and the atoms' parts largely cancel, so e and the figures that follow from it are rough.", "A run warned that its k-mesh is coarse for the Berry phase, since the states at two neighbouring points overlap by only 0.80. So e and the figures that follow from it may be off, by an amount that we haven't tested."]}, "run_times": {"this_property": ["r²SCAN+rVV10 finite-difference Γ-point phonons with their ground state (7 atoms, 75 k-points): 1.8 min on 4 vCPUs (Intel Xeon 6975P-C).", "r²SCAN DFPT permittivity and Born charges with their ground state (7 atoms, 75 k-points, 7×7×7 k-mesh for the density and further k-points of its own for the field's response): 80 s on 4 vCPUs (AMD EPYC 9R45).", "r²SCAN+rVV10 single point with Berry-phase polarisation, 5 runs (7 atoms, 4×4×4 k-mesh): 12 to 24 s each on 4 vCPUs (AMD EPYC), summing to 95 s.", "Together these used 19 vCPU-minutes."]}}